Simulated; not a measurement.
{"series": "Core levels after a step on hydroxylated anatase TiO₂(001), with 4.7 terminal OH per nm²: a precursor of Si binds at O–H and loses NMe₂ as HNMe₂", "what_changes": "the rest of the precursor", "about": "These values are gathered from the members' own records, and the series may have further members that aren't given here. A pair of members is compared in the methods that have both. The methods disagree on it if two put it in opposite orders, each by more than any stated margin, and it's otherwise too close to tell if one is within that margin. Signs are counted likewise. A percentage is null where the mean size is within the margin. Agreement between methods doesn't show that they're right.", "quantities": [{"quantity": "Si 2p3/2 binding energy from the clean face's vacuum level, in eV", "methods_and_checks": ["Plane-wave PAW DFT in VASP 6.6.1, as the difference of total energies with and without a core hole, corrected on a surface for the hole's periodic images. Each functional takes the same structure, which r²SCAN+rVV10 in our DFT code relaxed, mostly from a learned potential's proposal. Each element's binding energies are tied to one measured line, so the functionals' agreement on their size shows little, and it's their changes between members that test them. The runs have a frozen core, and on our test molecules r²SCAN's 2p shifts of Al, Si, P and S were on average 6 to 7% larger than all-electron PySCF's, by up to 0.6 eV, and some metals' were off by as large a share or more. A small shift whose initial- and final-state parts nearly cancel can be off by a larger one. A member with unlike atoms of an element gives the sort that its note names. Unless the quantity names an element, that atom can be of another element from one member to the next, as the one that binds comes first. Outside metals each face has its own zero, its vacuum level, so a change of binding energy between faces includes that of their potentials, and spectra wouldn't show it as it stands. Members can differ in their site and coverage, and their own records have the known errors."], "members": [{"member": "SiH(NMe₂)₃", "note": "2p3/2 of Si in C4H13N2Si, bonded to H and 2 N, and to O of the surface; its sort is unchecked against measurements", "r²SCAN": 106.83, "HSE06": 106.89, "PBEsol": 106.71}, {"member": "SiMe₃(NMe₂)", "note": "2p3/2 of Si in C3H9Si, bonded to 3 C, and to O of the surface; its sort is unchecked against measurements", "r²SCAN": 105.96, "HSE06": 106.0, "PBEsol": 105.91}], "agreement": {"margin": 0.1, "all methods": {"on_each_member's_sign": {"agree": 2, "disagree": 0}, "on_each_pair's_order": {"agree": 1, "disagree": 0}}, "HSE06 against r²SCAN": {"on_each_member's_sign": {"agree": 2, "disagree": 0}, "on_each_pair's_order": {"agree": 1, "disagree": 0}, "mean_difference": 0.05, "mean_absolute_difference_as_percent_of_the_mean_size": 0.0, "mean_absolute_difference_in_changes_between_members_as_percent_of_their_mean_size": 2.3}, "PBEsol against r²SCAN": {"on_each_member's_sign": {"agree": 2, "disagree": 0}, "on_each_pair's_order": {"agree": 1, "disagree": 0}, "mean_difference": -0.085, "mean_absolute_difference_as_percent_of_the_mean_size": 0.1, "mean_absolute_difference_in_changes_between_members_as_percent_of_their_mean_size": 8.0}}}, {"quantity": "C 1s binding energy from the clean face's vacuum level, in eV", "methods_and_checks": ["Plane-wave PAW DFT in VASP 6.6.1, as the difference of total energies with and without a core hole, corrected on a surface for the hole's periodic images. Each functional takes the same structure, which r²SCAN+rVV10 in our DFT code relaxed, mostly from a learned potential's proposal. Each element's binding energies are tied to one measured line, so the functionals' agreement on their size shows little, and it's their changes between members that test them. The runs have a frozen core, and on our test molecules r²SCAN's 2p shifts of Al, Si, P and S were on average 6 to 7% larger than all-electron PySCF's, by up to 0.6 eV, and some metals' were off by as large a share or more. A small shift whose initial- and final-state parts nearly cancel can be off by a larger one. A member with unlike atoms of an element gives the sort that its note names. Unless the quantity names an element, that atom can be of another element from one member to the next, as the one that binds comes first. Outside metals each face has its own zero, its vacuum level, so a change of binding energy between faces includes that of their potentials, and spectra wouldn't show it as it stands. Members can differ in their site and coverage, and their own records have the known errors."], "members": [{"member": "SiH(NMe₂)₃", "note": "1s of C in C4H13N2Si, bonded to 3 H and N; the mean of 1 at 290.75 and 3 at 291.43 in r²SCAN; its sort is unchecked against measurements", "r²SCAN": 291.26, "HSE06": 291.29, "PBEsol": 291.23}, {"member": "SiMe₃(NMe₂)", "note": "1s of C in C3H9Si, bonded to 3 H and Si; its sort is unchecked against measurements", "r²SCAN": 289.18, "HSE06": 289.22, "PBEsol": 289.2}], "agreement": {"margin": 0.1, "all methods": {"on_each_member's_sign": {"agree": 2, "disagree": 0}, "on_each_pair's_order": {"agree": 1, "disagree": 0}}, "HSE06 against r²SCAN": {"on_each_member's_sign": {"agree": 2, "disagree": 0}, "on_each_pair's_order": {"agree": 1, "disagree": 0}, "mean_difference": 0.035, "mean_absolute_difference_as_percent_of_the_mean_size": 0.0, "mean_absolute_difference_in_changes_between_members_as_percent_of_their_mean_size": 0.5}, "PBEsol against r²SCAN": {"on_each_member's_sign": {"agree": 2, "disagree": 0}, "on_each_pair's_order": {"agree": 1, "disagree": 0}, "mean_difference": -0.005, "mean_absolute_difference_as_percent_of_the_mean_size": 0.0, "mean_absolute_difference_in_changes_between_members_as_percent_of_their_mean_size": 2.4}}}, {"quantity": "shift from the substrate's own line, of a surface atom that the species has changed, in eV", "methods_and_checks": ["Plane-wave PAW DFT in VASP 6.6.1, as the difference of total energies with and without a core hole, corrected on a surface for the hole's periodic images. Each functional takes the same structure, which r²SCAN+rVV10 in our DFT code relaxed, mostly from a learned potential's proposal. Each element's binding energies are tied to one measured line, so the functionals' agreement on their size shows little, and it's their changes between members that test them. The runs have a frozen core, and on our test molecules r²SCAN's 2p shifts of Al, Si, P and S were on average 6 to 7% larger than all-electron PySCF's, by up to 0.6 eV, and some metals' were off by as large a share or more. A small shift whose initial- and final-state parts nearly cancel can be off by a larger one. A member with unlike atoms of an element gives the sort that its note names. Unless the quantity names an element, that atom can be of another element from one member to the next, as the one that binds comes first. Outside metals each face has its own zero, its vacuum level, so a change of binding energy between faces includes that of their potentials, and spectra wouldn't show it as it stands. Members can differ in their site and coverage, and their own records have the known errors."], "members": [{"member": "SiH(NMe₂)₃", "note": "1s of surface O bonded to Ti, and to Si of the species; its sort is unchecked against measurements", "r²SCAN": 0.98, "HSE06": 0.89, "PBEsol": 0.99}, {"member": "SiMe₃(NMe₂)", "note": "1s of surface O bonded to Ti, and to Si of the species; its sort is unchecked against measurements", "r²SCAN": 0.63, "HSE06": 0.53, "PBEsol": 0.65}], "agreement": {"margin": 0.1, "all methods": {"on_each_member's_sign": {"agree": 2, "disagree": 0}, "on_each_pair's_order": {"agree": 1, "disagree": 0}}, "HSE06 against r²SCAN": {"on_each_member's_sign": {"agree": 2, "disagree": 0}, "on_each_pair's_order": {"agree": 1, "disagree": 0}, "mean_difference": -0.095, "mean_absolute_difference_as_percent_of_the_mean_size": 11.8, "mean_absolute_difference_in_changes_between_members_as_percent_of_their_mean_size": 2.9}, "PBEsol against r²SCAN": {"on_each_member's_sign": {"agree": 2, "disagree": 0}, "on_each_pair's_order": {"agree": 1, "disagree": 0}, "mean_difference": 0.015, "mean_absolute_difference_as_percent_of_the_mean_size": 1.9, "mean_absolute_difference_in_changes_between_members_as_percent_of_their_mean_size": 2.9}}}]}